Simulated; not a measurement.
{"material": "amorphous Zr₄₆Hf₃₇Al₁₇ oxide", "family": "amorphous high-κ oxides", "design": {"base": "Zr", "second": "Hf", "second_percent": 37, "third": "Al", "third_percent": 17, "fourth": null, "fourth_percent": 0, "nitrogen": 0}, "nominal_atomic_percent": {"Al": 5.83, "Hf": 12.69, "O": 65.69, "Zr": 15.78}, "method": "One cell of this glass, which learned potentials quenched from the melt and DFT then relaxed. One cell's values scatter about the glass's. Springs kept the hot anions from pairing. So fast a quench leaves more disorder than a real glass has, and the composition may really crystallise or unmix. VASP then calculated the cells in r²SCAN+rVV10 at one k-point, without spin. A cell counts as relaxed if no force is over 0.15 eV/Å. A learned potential proposes how the ions follow a strain or a field, and directions in which it slides are pinned. That can leave one cell's modulus a fifth too high. The moduli are Voigt's averages, an upper bound. Neighbours are counted within 1.32 times the cation's usual distance to its three nearest anions, and their means are over the cations. The mean bond length averages each kind of bond's median. The formation energy is from the elements' crystals and molecules, whose runs had their own cutoff and k-meshes, with no correction. The electrons' responses are plain r²SCAN's. The spectrum is of independent electrons on a finer mesh, with the empty bands raised by HSE06's shift. Tauc's line is fitted where α is 30,000 to 200,000 per cm, and no gap is given where it ends well below the cells' lowest transitions. The index is at 633 nm, from ε∞ in a finite field, with that spectrum's dispersion.", "check_against_measurements": {"summary": "Against measurements on dense films and bulk glasses of oxides and oxynitrides, this method's mean error, and its root-mean-square error in a change, were: density 1% low and 5% (45 cases); Young's modulus 18% low and 21% (29 cases); index 1% high and 3% (34 cases); dielectric constant κ 3% low and 37% (76 cases); Tauc gap 13% low and 23% (31 cases, and 1 with no value). Over amorphous materials of all sorts, they were 1% high and 2% for 50 bond lengths, and 1% high and 13% for 53 coordination numbers. No formation energy or thermal conductivity was compared.", "properties": {"density": {"bar": "met", "least_change_taken_as_resolved": "12%"}, "Young's modulus": {"bar": "missed, with an error in a change of 21% (23% among films), against a bar of 11% and 64% for predicting no change", "least_change_taken_as_resolved": "26%"}, "refractive index": {"bar": "missed, with an error in a change of 4.1% among films, against a bar of 3.5% and 19% for predicting no change", "least_change_taken_as_resolved": "7%"}, "dielectric constant κ": {"bar": "missed, with an error in a change of 37% (45% among films), against a bar of 15% and 90% for predicting no change", "least_change_taken_as_resolved": "57%"}, "Tauc gap": {"bar": "missed, with an error in a change of 23%, against a bar of 9% and 39% for predicting no change", "least_change_taken_as_resolved": "26%"}, "mean bond length": {"bar": "missed, with an error in a change of 2.7% among films, against a bar of 2% and 22% for predicting no change", "least_change_taken_as_resolved": "4%"}, "mean coordination number": {"bar": "missed, with an error in a change of 13% (15% among films), against a bar of 10% and 69% for predicting no change", "least_change_taken_as_resolved": "17%"}}}, "known_limit": "In the comparison with measurements, five of nine films with much La or Zr had a calculated κ of 1.6 to 1.8 times the measured one, though two of LaLuO₃ had a third too little. So a rise in κ that comes from adding either may not be real.", "atoms_in_the_cell": {"Al": 6, "Hf": 13, "O": 67, "Zr": 16}, "density_g_per_cm3": 6.614, "youngs_modulus_gpa": 149.65, "mean_coordination": 6.143, "mean_bond_length_angstrom": 2.076, "formation_energy_ev_per_atom": -3.628, "static_dielectric_constant": 19.166, "refractive_index": 2.069, "tauc_gap_ev": 5.499, "bulk_modulus_gpa": 140.331, "shear_modulus_gpa": 56.588, "electronic_dielectric_constant": 4.152, "hse06_gap_between_levels_at_gamma_ev": 5.513, "failures": [], "structure_from_the_learned_potential": {"cubic_cell_side_angstrom": 10.8, "positions_angstrom": {"Al": [[8.018, 3.701, 7.074], [2.29, 7.201, 7.782], [10.64, 0.126, 1.552], [8.9, 9.255, 6.644], [2.049, 9.512, 2.391], [6.795, 8.766, 4.969]], "Hf": [[8.859, 9.734, 10.129], [10.393, 8.319, 4.156], [0.975, 5.891, 2.673], [6.21, 10.707, 7.243], [9.123, 6.512, 8.657], [3.857, 2.174, 10.02], [2.098, 2.217, 6.959], [1.132, 10.033, 6.647], [9.064, 3.081, 2.739], [5.943, 7.815, 1.769], [1.728, 10.118, 9.941], [7.108, 1.995, 9.988], [5.612, 7.397, 7.308]], "O": [[0.641, 3.269, 8.17], [6.879, 4.188, 5.841], [7.104, 6.786, 8.613], [3.495, 0.179, 10.165], [5.379, 1.205, 8.905], [9.733, 10.261, 8.11], [7.989, 5.252, 10.426], [0.325, 9.796, 2.9], [4.682, 4.268, 2.976], [4.523, 4.913, 5.422], [10.668, 10.77, 10.437], [5.322, 9.784, 5.519], [6.021, 0.784, 0.64], [6.57, 9.241, 3.188], [5.146, 6.391, 0.309], [1.47, 3.662, 5.657], [1.527, 0.741, 8.432], [3.312, 9.751, 3.651], [9.183, 4.968, 7.267], [3.864, 2.264, 1.234], [1.753, 0.143, 1.301], [8.865, 2.187, 7.133], [8.526, 1.104, 3.502], [1.141, 5.889, 7.45], [0.347, 1.251, 6.37], [3.448, 3.189, 8.264], [4.355, 8.814, 0.799], [1.953, 2.971, 10.552], [1.522, 3.928, 2.862], [4.81, 6.997, 3.225], [10.632, 1.849, 1.969], [10.621, 6.243, 4.543], [9.966, 4.758, 1.996], [7.213, 3.959, 3.132], [7.68, 2.345, 1.281], [3.697, 2.59, 5.714], [2.771, 6.418, 9.33], [5.683, 1.534, 6.258], [6.161, 7.098, 5.359], [2.765, 0.277, 6.178], [1.701, 8.485, 0.193], [8.534, 8.417, 4.784], [5.574, 3.387, 10.614], [2.211, 7.704, 2.554], [2.379, 5.913, 4.239], [5.118, 9.133, 8.407], [10.51, 5.583, 9.916], [10.308, 7.349, 2.27], [9.219, 7.818, 10.302], [10.224, 9.979, 5.515], [1.729, 8.849, 8.226], [9.691, 7.783, 7.321], [7.416, 6.54, 2.226], [6.849, 3.486, 8.41], [1.86, 5.566, 0.835], [9.627, 3.251, 4.709], [8.954, 10.383, 1.281], [7.914, 0.008, 6.095], [2.865, 1.827, 3.552], [9.051, 2.095, 9.861], [1.424, 8.477, 5.292], [5.701, 1.246, 3.267], [7.155, 8.773, 6.926], [6.955, 9.089, 0.442], [7.34, 10.725, 9.199], [5.098, 5.469, 7.975], [3.599, 7.458, 6.607]], "Zr": [[6.084, 5.338, 4.15], [10.306, 1.499, 8.519], [9.35, 1.228, 5.368], [6.136, 5.267, 9.734], [9.032, 6.285, 1.062], [4.226, 0.652, 4.7], [3.044, 3.92, 4.271], [1.897, 2.258, 1.794], [5.715, 2.829, 1.986], [5.361, 10.019, 10.218], [0.024, 4.957, 6.019], [3.076, 7.098, 0.448], [1.386, 4.746, 9.501], [7.234, 0.115, 2.244], [3.313, 7.738, 4.51], [5.141, 3.583, 6.862]]}}, "structure_relaxed_by_dft": {"cubic_cell_side_angstrom": 10.797, "positions_angstrom": {"Al": [[8.017, 3.7, 7.073], [2.285, 7.203, 7.797], [10.62, 0.142, 1.541], [8.896, 9.242, 6.62], [2.033, 9.438, 2.234], [6.795, 8.779, 4.962]], "Hf": [[8.843, 9.727, 10.122], [10.402, 8.321, 4.148], [0.974, 5.872, 2.699], [6.21, 10.725, 7.233], [9.135, 6.506, 8.634], [3.864, 2.171, 10.026], [2.11, 2.196, 6.96], [1.104, 10.023, 6.67], [9.051, 3.089, 2.752], [5.98, 7.818, 1.77], [1.722, 10.13, 9.947], [7.119, 2.002, 9.991], [5.603, 7.404, 7.295]], "O": [[0.643, 3.261, 8.173], [6.885, 4.232, 5.855], [7.121, 6.756, 8.558], [3.493, 0.174, 10.178], [5.375, 1.196, 8.913], [9.738, 10.255, 8.087], [7.991, 5.268, 10.407], [0.319, 9.76, 2.838], [4.664, 4.274, 2.975], [4.516, 4.9, 5.423], [10.648, 10.752, 10.43], [5.32, 9.796, 5.506], [6.02, 0.784, 0.637], [6.586, 9.246, 3.182], [5.149, 6.367, 0.322], [1.48, 3.641, 5.676], [1.525, 0.737, 8.44], [3.279, 9.73, 3.575], [9.209, 4.942, 7.277], [3.858, 2.274, 1.237], [1.719, 0.201, 1.281], [8.844, 2.174, 7.137], [8.516, 1.116, 3.51], [1.152, 5.874, 7.477], [0.351, 1.245, 6.382], [3.457, 3.175, 8.263], [4.4, 8.796, 0.806], [1.961, 2.974, 10.545], [1.523, 3.923, 2.869], [4.802, 6.992, 3.192], [10.597, 1.864, 1.974], [10.618, 6.244, 4.546], [9.96, 4.747, 2.002], [7.203, 3.959, 3.141], [7.667, 2.338, 1.296], [3.702, 2.554, 5.711], [2.76, 6.473, 9.37], [5.725, 1.578, 6.277], [6.127, 7.124, 5.343], [2.747, 0.255, 6.172], [1.818, 8.603, 0.398], [8.535, 8.416, 4.787], [5.574, 3.383, 10.613], [2.198, 7.642, 2.609], [2.365, 5.887, 4.289], [5.118, 9.133, 8.401], [10.505, 5.576, 9.925], [10.318, 7.334, 2.264], [9.244, 7.818, 10.265], [10.227, 9.988, 5.489], [1.701, 8.836, 8.273], [9.706, 7.777, 7.289], [7.436, 6.526, 2.204], [6.849, 3.489, 8.413], [1.854, 5.559, 0.839], [9.643, 3.258, 4.721], [8.931, 10.404, 1.268], [7.908, 10.796, 6.07], [2.839, 1.818, 3.543], [9.059, 2.138, 9.867], [1.415, 8.473, 5.305], [5.672, 1.252, 3.264], [7.15, 8.781, 6.93], [6.975, 9.062, 0.4], [7.348, 10.749, 9.187], [5.072, 5.484, 7.983], [3.585, 7.469, 6.617]], "Zr": [[6.069, 5.342, 4.143], [10.298, 1.514, 8.52], [9.352, 1.224, 5.372], [6.137, 5.263, 9.716], [9.062, 6.279, 1.038], [4.175, 0.616, 4.647], [3.041, 3.905, 4.284], [1.874, 2.264, 1.784], [5.7, 2.841, 1.978], [5.365, 10.017, 10.209], [0.035, 4.944, 6.014], [3.123, 7.055, 0.499], [1.387, 4.749, 9.507], [7.224, 0.146, 2.252], [3.299, 7.737, 4.501], [5.139, 3.578, 6.857]]}}, "run_times": ["melt and quench on the learned potential PET-MAD-S 1.6 (with VASP's single points, to correct its pressure), 6 runs (99 to 102 atoms): 5,903 to 8,312 s each on 4 vCPUs (AMD EPYC).", "r²SCAN+rVV10 relaxation in VASP, 6 runs (99 to 102 atoms): 367 to 534 s each on 16 vCPUs (AMD EPYC, Intel Xeon).", "r²SCAN response to a field in VASP, 4 runs (102 atoms): 1,398 to 4,312 s each on 16 vCPUs (AMD EPYC, Intel Xeon).", "r²SCAN+rVV10 force constants in VASP, 4 runs (102 atoms): 508 to 913 s each on 16 vCPUs (AMD EPYC, Intel Xeon).", "r²SCAN+rVV10 elastic constants in VASP, 6 runs (99 to 102 atoms): 776 to 1,528 s each on 16 vCPUs (AMD EPYC, Intel Xeon).", "HSE06 levels in VASP, 4 runs (102 atoms): 160 to 622 s each on 16 vCPUs (AMD EPYC, Intel Xeon).", "r²SCAN optical spectrum in VASP, 4 runs (102 atoms): 637 to 1,105 s each on 16 vCPUs (AMD EPYC, Intel Xeon)."]}